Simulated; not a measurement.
{"formula": "VPd2Pt8", "space_group": "C2/m", "property": "a calculation that gave no result", "of": {"calculation": "a calculation of field gradients", "settings": {"element": "Pt", "spin_orbit": false}}, "method": {"name": "a calculation of field gradients, for the crystal as relaxed in r²SCAN", "program": "dft"}, "caution": "The crystal's structure or ground state is in some doubt; see the notes after the results.", "structure": {"cell": {"a": 14.123, "b": 3.893, "c": 6.215, "beta": 105.34}, "sites": [["V", "2a", 0, 0, 0], ["Pd", "4i", 0.276, 0, 0.3681], ["Pt", "4i", 0.0887, 0, 0.4371], ["Pt", "4i", 0.1791, 0, 0.9111], ["Pt", "4i", 0.3685, 0, 0.8286], ["Pt", "4i", 0.4554, 0, 0.269]], "relaxed_in": "r²SCAN", "starting_structure": "a calculated one from the Alexandria database"}, "ground_state": {"method": "r²SCAN", "program": "dft", "energy_above_hull_meV_per_atom": 4, "magnetic_order": "ferrimagnetic", "kind_of_order_is_decided_in_this_method": false}, "notes_on_the_results": {"notes": ["The electrons settled in another state when they were calculated again.", "The remaining notes are on the crystal's structure and ground state.", "The magnetic order is undecided, since the lowest states are too close to rank with confidence. DFT often gives a metal weak moments that the real one lacks, so this one's may not be real."]}, "run_times": {"this_calculation": ["r²SCAN single point with electric field gradients, 2 runs (11 atoms, 1,250 k-points, spin-polarised, 800 eV cutoff): 7.4 to 8.8 min each on 16 vCPUs (AMD EPYC)."]}}